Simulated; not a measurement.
{"formula": "K2Mg(CO3)2", "space_group": "R-3m", "property": "the volume at which its energy is least, and the bulk modulus", "method": {"name": "AFQMC on the volume, starting from the crystal as relaxed in r²SCAN", "program": "Our DFT code; VASP 6.6.1", "by_quantity": ["bulk modulus: AFQMC, under hydrostatic pressure; in a supercell of 11 atoms, carried to the infinite crystal by the RPA", "volume: AFQMC; in a supercell of 11 atoms, carried to the infinite crystal by the RPA"], "in_general": "Auxiliary-field quantum Monte Carlo (AFQMC), without a constraint, in a supercell of up to 168 electrons, carried to the infinite crystal by Hartree–Fock and the random-phase approximation (RPA). It takes three volumes, without vibrations. For twelve simple crystals its volumes lay 0.9% above the measurements in Goldzak et al. (2022) on average, and r²SCAN's 1.2%. Its bulk moduli missed by 2% (at most 8%), and r²SCAN's by 3%. Our DFT code does the random walk, with harder atomic datasets than a ground state's, at their own cutoff. VASP gives Hartree–Fock and the RPA. Our own scripts choose the supercells, extrapolate in the basis and the k-mesh, and add the parts.", "caveats": ["Our DFT code calculated the energy by auxiliary-field quantum Monte Carlo (AFQMC) at 10.84, 11.98 and 13.24 Å³ per atom, in a supercell of 11 atoms at one k-point, with a basis made from PBEsol's orbitals. VASP carried it to the infinite crystal by the random-phase approximation (RPA) on Hartree–Fock orbitals. The cell's shape changes as it does under a slight pressure in r²SCAN. At each volume, r²SCAN relaxed the atoms.", "The errors are judged from the walk's noise, and from our tests on other crystals against measurements and in larger supercells."]}, "notes": ["Our DFT code calculated the energy by auxiliary-field quantum Monte Carlo (AFQMC) at 10.84, 11.98 and 13.24 Å³ per atom, in a supercell of 11 atoms at one k-point, with a basis made from PBEsol's orbitals. VASP carried it to the infinite crystal by the random-phase approximation (RPA) on Hartree–Fock orbitals. The cell's shape changes as it does under a slight pressure in r²SCAN. At each volume, r²SCAN relaxed the atoms.", "The errors are judged from the walk's noise, and from our tests on other crystals against measurements and in larger supercells. The curve's shape is r²SCAN's: the volume takes only its slope from AFQMC, and the bulk modulus its curvature too."], "structure": {"cell": {"a": 5.154, "c": 17.184}, "sites": [["K", "6c", 0, 0, 0.2103], ["Mg", "3a", 0, 0, 0], ["C", "6c", 0, 0, 0.404], ["O", "18h", 0.1443, 0.8557, 0.5947]], "relaxed_in": "r²SCAN", "starting_structure": "a calculated one from the Materials Project"}, "values": {"volume_by_AFQMC_in_Å³_per_atom": 11.92, "correction_by_AFQMC_to_the_volume_in_%": -0.5, "bulk_modulus_by_AFQMC_in_GPa": 56}, "notes_on_the_results": {"notes": ["Volume by AFQMC: 11.92 ± 0.16 Å³ per atom, with the atoms at rest, which is 0.5% smaller than r²SCAN's 11.98. The difference is no more than the error, so it doesn't settle which volume is the larger.", "Bulk modulus by AFQMC: 56 ± 7 GPa, at that volume. On the same path r²SCAN gives 50 GPa, at its own volume.", "From the smallest volume to the largest, AFQMC's energy changes by −3 meV per atom, and r²SCAN's by −6. Of AFQMC's, Hartree–Fock gives −46, the RPA's correlation 46 and the walk −2.", "Found in the same way, and set against r²SCAN's, the volume with Hartree–Fock alone is over 5% larger, and with the RPA on Hartree–Fock orbitals it is about 1% smaller."], "on_the_method": {"uncertainty_of_the_calculation": {"bulk modulus": "7.0 GPa", "volume": "0.16 Å³ per atom"}}}, "run_times": {"this_calculation": ["Our DFT code, PBEsol ground state (11 atoms, 3×3×3 k-mesh): 2 s on 4 vCPUs (AMD EPYC).", "Our DFT code, r²SCAN relaxation in a fixed cell, 5 runs (11 atoms, 320 k-points): from 7 s (4 steps) to 16 s (2 steps) on 16 vCPUs, summing to 49 s.", "Our DFT code, free-projection AFQMC energy with its PBEsol orbitals, 3 runs (11 atoms, 1 k-point, 60 correlated electrons, 195 orbitals): from 4.2 min (statistical error of 0.7 meV per atom) to 13 min (statistical error of 0.8 meV per atom) on 32 vCPUs, summing to 21 min."]}}